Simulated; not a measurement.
{"formula": "TaNbCo4", "space_group": "F-43m", "property": "optical response and colour of a metal", "method": {"name": "r²SCAN", "program": "dft", "known_error": "In our tests on 21 metals, its reflectance near 633 nm missed the measured one by 4 percentage points in the median, but by 19 to 28 in copper, TiN and AuAl₂, and in an earlier test by 38 in VN."}, "notes": ["The spectrum is that of independent particles, without local fields or spin–orbit coupling. The free electrons' damping isn't calculated, but taken as 0.1 eV. The transitions between bands are smeared by 0.1 eV, and their lifetimes, which would smooth peaks and dips, are left out.", "A reflectance is a flat surface's at normal incidence, and the colour is that of its mirror reflection in daylight. They and ε are means over polarisations. The film is free-standing and has that mean ε, and the sunlight is AM1.5G. The sphere is far smaller than the wavelength, and a value for a range is a mean over photon energy. The dip is the lowest clear local minimum from 390 to 750 nm, and its place is only rough.", "These are the figures of the magnetic order that is given, and can change much with that order. The plasma energy and colour can be far off if the moments are false.", "The lowest plasmon is taken as the first energy at which ε₁ rises through zero with an ε₂ under 2, or under 5 if that zero is sharp. The strongest peak of energy loss can lie far higher. Over 8 eV ε₁ often grazes zero, so the plasmon can be many eV wide, and another zero could have counted. Its energy hasn't been tested against measurement.", "The remaining notes are on the crystal's structure and ground state.", "r²SCAN puts the magnetic metals Cr, Fe and Co too low in energy beside many of their compounds, so one that has been made can seem unstable, most of all where that element is among its competing phases.", "r²SCAN can give a metal moments that are too large, or that the real one lacks, and can choose the wrong order."], "values": {"unscreened_plasma_energy_of_free_electrons_eV": 3.04, "lowest_plasmon_eV": 9.18, "interband_onset_eV": null, "reflectance_percent": {"450 nm": 56, "550 nm": 58, "633 nm": 60, "650 nm": 60}, "permittivity_at_633_nm": {"ε1": -2.2, "ε2": 27}, "dip_in_reflectance": {"wavelength_nm": 510, "reflectance_percent": 55}, "interband_ε2": {"0.5 eV": 130, "0.75 eV": 105, "1 eV": 61, "1.25 eV": 49, "1.5 eV": 34, "2 eV": 27, "3 eV": 24, "5 eV": 9.5}, "plasmonic_quality_−ε1/ε2_at_633_nm": 0.08, "colour_CIELAB": {"L*": 81, "a*": 2, "b*": 2, "C*": 3}, "sunlight_absorbed_by_an_opaque_piece_percent": 35, "daylight_through_a_10_nm_film_percent": 18, "absorption_of_a_small_sphere_in_water_um2_per_um3": {"400 to 700 nm": 11, "700 to 1350 nm": 3.6}, "mean_interband_ε2_from_800_to_2500_nm": 72}, "structure": {"cell": {"a": 6.766}, "sites": [["Ta", "4a", 0, 0, 0], ["Nb", "4c", 0.25, 0.25, 0.25], ["Co", "16e", 0.625, 0.625, 0.625]], "relaxed_in": "r²SCAN", "starting_structure": "a calculated one from the Alexandria database"}, "ground_state": {"method": "r²SCAN", "program": "dft", "energy_above_hull_meV_per_atom": 24, "magnetic_order": "ferromagnetic"}, "notes_on_the_results": {"notes": ["The mean ε₁ first rises through zero at 0.23 eV, but with an ε₂ of 193 that is too damped to count as a plasmon. The lowest zero that is sharp, or has little loss, is the plasmon at 9.18 eV.", "The mean ε₂ of the transitions between bands is already over 1 at 0.3 eV, the lowest energy that is looked at, so no onset is given. A clear window, in which it stays under 1 just above the plasmon, is looked for only where the plasmon lies under 5 eV.", "The absorption of a small sphere of it in water has no strong, clear peak between 0.5 and 5 eV, but rises to 55 μm² per μm³ by 5 eV. The sphere's plasmon needs ε₁ near −3.5 and a small ε₂."]}, "run_times": {"this_property": ["r²SCAN single point with independent-particle optics (6 atoms, 11×11×11 k-mesh, 108 bands, k·p interpolation between the k-points, spin-polarised): 2.1 min on 4 vCPUs (AMD EPYC)."]}}